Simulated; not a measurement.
{"series": "Exchange of H in SiH3Cl with a co-reactant, in the gas", "what_changes": "the co-reactant", "about": "These values are gathered from the members' own records, and the series may have further members that aren't given here. A pair of members is compared in the methods that have both. The methods disagree on it if two put it in opposite orders, each by more than any stated margin, and it's otherwise too close to tell if one is within that margin. Signs are counted likewise. A percentage is null where the mean size is within the margin. Agreement between methods doesn't show that they're right.", "quantities": [{"quantity": "the reaction's enthalpy at 298 K, in kJ/mol", "methods_and_checks": ["Single points, in Gaussian bases, on PBE0-D3(BJ) structures, with shared vibrational and spin–orbit terms. CCSD(T) is in a triple-zeta basis, with MP2's correction to quadruple zeta. A member may never have been made. The check that follows covers only the members that are marked as within it. On 30 measured exchange enthalpies (nearly all the mean, per ligand, of replacing all of a centre's halides, methyls or hydrides with HF or water), ωB97M-V is off by a mean of 5 kJ/mol (11%), and passes the marks that were set beforehand."], "members": [{"member": "HF, which leaves F on the centre and gives H–H", "note": "It's within the check.", "ωB97M-V": -125.6, "PBE0-D3(BJ)": -115.4, "r²SCAN-D4": -131.5, "ωB97M(2)": -124.7, "CCSD(T)": -126.6}, {"member": "NH3, which leaves NH2 on the centre and gives H–H", "note": "It's within the check.", "ωB97M-V": -54.9, "PBE0-D3(BJ)": -50.4, "r²SCAN-D4": -57.4, "ωB97M(2)": -53.7, "CCSD(T)": -54.4}, {"member": "H2O, which leaves OH on the centre and gives H–H", "note": "It's within the check.", "ωB97M-V": -89.8, "PBE0-D3(BJ)": -82.4, "r²SCAN-D4": -94.7, "ωB97M(2)": -89.1, "CCSD(T)": -90.4}], "agreement": {"margin": 4.0, "all methods": {"on_each_member's_sign": {"agree": 3, "disagree": 0}, "on_each_pair's_order": {"agree": 3, "disagree": 0}}, "PBE0-D3(BJ) against ωB97M-V": {"on_each_member's_sign": {"agree": 3, "disagree": 0}, "on_each_pair's_order": {"agree": 3, "disagree": 0}, "mean_difference": 7.37, "mean_absolute_difference_as_percent_of_the_mean_size": 8.2, "mean_absolute_difference_in_changes_between_members_as_percent_of_their_mean_size": 8.1}, "r²SCAN-D4 against ωB97M-V": {"on_each_member's_sign": {"agree": 3, "disagree": 0}, "on_each_pair's_order": {"agree": 3, "disagree": 0}, "mean_difference": -4.43, "mean_absolute_difference_as_percent_of_the_mean_size": 4.9, "mean_absolute_difference_in_changes_between_members_as_percent_of_their_mean_size": 4.8}, "ωB97M(2) against ωB97M-V": {"on_each_member's_sign": {"agree": 3, "disagree": 0}, "on_each_pair's_order": {"agree": 3, "disagree": 0}, "mean_difference": 0.933, "mean_absolute_difference_as_percent_of_the_mean_size": 1.0, "mean_absolute_difference_in_changes_between_members_as_percent_of_their_mean_size": 0.7}, "CCSD(T) against ωB97M-V": {"on_each_member's_sign": {"agree": 3, "disagree": 0}, "on_each_pair's_order": {"agree": 3, "disagree": 0}, "mean_difference": -0.367, "mean_absolute_difference_as_percent_of_the_mean_size": 0.8, "mean_absolute_difference_in_changes_between_members_as_percent_of_their_mean_size": 2.1}}}, {"quantity": "the saddle point's enthalpy over the separate reactants at 298 K, in kJ/mol", "methods_and_checks": ["Single points, in Gaussian bases, on PBE0-D3(BJ) structures, with shared vibrational and spin–orbit terms. CCSD(T) is in a triple-zeta basis, with MP2's correction to quadruple zeta. A member may never have been made. The check that follows covers only the members that are marked as within it. A check on 9 measured activation energies (of β-hydride elimination from alkyls of B, Al and Ga, and of the decay of SiH4, Si2H6 and GeH4) missed its marks, as only 5 gave a saddle in PBE0. With ωB97M-V added for such saddles, 9 of the same cases give one, and ωB97M-V is off by a mean of 10 kJ/mol (6.3%), and most on Si2H6, whose saddle lies under its products. Its changes between like molecules are 83% off, and too few are clear for a verdict. Any complex of the two reactants isn't calculated here. Where a Lewis acid meets a base such as NH3 or H2O, the barrier from their complex can be higher by 100 kJ/mol or more."], "members": [{"member": "HF, which leaves F on the centre and gives H–H", "ωB97M-V": 113.0, "PBE0-D3(BJ)": 106.6, "r²SCAN-D4": 96.1, "ωB97M(2)": 120.2, "CCSD(T)": 125.8}, {"member": "NH3, which leaves NH2 on the centre and gives H–H", "ωB97M-V": 136.8, "PBE0-D3(BJ)": 121.3, "r²SCAN-D4": 120.0, "ωB97M(2)": 143.9, "CCSD(T)": 147.5}, {"member": "H2O, which leaves OH on the centre and gives H–H", "ωB97M-V": 127.3, "PBE0-D3(BJ)": 118.7, "r²SCAN-D4": 112.8, "ωB97M(2)": 134.9, "CCSD(T)": 138.7}], "agreement": {"margin": 4.0, "all methods": {"on_each_member's_sign": {"agree": 3, "disagree": 0}, "on_each_pair's_order": {"agree": 2, "disagree": 0, "too_close_to_tell": 1}}, "PBE0-D3(BJ) against ωB97M-V": {"on_each_member's_sign": {"agree": 3, "disagree": 0}, "on_each_pair's_order": {"agree": 2, "disagree": 0, "too_close_to_tell": 1}, "mean_difference": -10.2, "mean_absolute_difference_as_percent_of_the_mean_size": 8.1, "mean_absolute_difference_in_changes_between_members_as_percent_of_their_mean_size": 38.2}, "r²SCAN-D4 against ωB97M-V": {"on_each_member's_sign": {"agree": 3, "disagree": 0}, "on_each_pair's_order": {"agree": 3, "disagree": 0}, "mean_difference": -16.1, "mean_absolute_difference_as_percent_of_the_mean_size": 12.8, "mean_absolute_difference_in_changes_between_members_as_percent_of_their_mean_size": 10.1}, "ωB97M(2) against ωB97M-V": {"on_each_member's_sign": {"agree": 3, "disagree": 0}, "on_each_pair's_order": {"agree": 3, "disagree": 0}, "mean_difference": 7.3, "mean_absolute_difference_as_percent_of_the_mean_size": 5.8, "mean_absolute_difference_in_changes_between_members_as_percent_of_their_mean_size": 2.1}, "CCSD(T) against ωB97M-V": {"on_each_member's_sign": {"agree": 3, "disagree": 0}, "on_each_pair's_order": {"agree": 3, "disagree": 0}, "mean_difference": 11.6, "mean_absolute_difference_as_percent_of_the_mean_size": 9.3, "mean_absolute_difference_in_changes_between_members_as_percent_of_their_mean_size": 8.8}}}]}